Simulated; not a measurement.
{"formula": "NbInSb", "space_group": "Fddd", "property": "Mössbauer parameters", "of": {"nucleus": "121Sb"}, "method": {"name": "r²SCAN", "program": "dft", "known_error": "In our tests its isomer shifts missed 16 measured ones by 0.5 mm/s on average, and its quadrupole couplings missed 83 measured ones of various elements, three of them Sb's, by 10% in the median."}, "notes": ["The parameters are for atoms at rest. Velocities are for the γ ray of 37.13 keV. The coupling is eQVzz, for the ground level's tabulated quadrupole moment Q of −543 mb (Stone, IAEA, INDC(NDS)-0833, 2021).", "The isomer shift is against InSb, from the density at the nucleus by a straight line that is fitted to the measured shifts of 16 sites. In our tests that line put InSb itself at +0.47 mm/s, and not at zero. How well it ranks similar crystals hasn't been tested.", "Spin–orbit coupling is left out, which can move the gradients at and beside In and Sb. In our tests it moved some heavy elements' by next to nothing, and Bi's in Bi₂Se₃ by over half.", "Where the asymmetry is near 1, the signs and Vzz's axis say little."], "structure": {"origin_choice": 2, "cell": {"a": 5.466, "b": 9.928, "c": 19.872}, "sites": [["Nb", "16g", 0.125, 0.125, 0.2515], ["In", "16f", 0.125, 0.289, 0.125], ["Sb", "16g", 0.125, 0.125, 0.5498]], "relaxed_in": "r²SCAN", "starting_structure": "a calculated one from the Alexandria database"}, "values": {"sites": {"Sb": {"isomer_shift_mm_per_s": 0.13, "quadrupole_coupling_mm_per_s": 7.26, "Vzz_1e21_V_per_m2": -16.6, "asymmetry": 0.97, "Vzz_axis": "at 28° to its shortest bond (to Nb)"}}}, "ground_state": {"method": "r²SCAN", "program": "dft", "energy_above_hull_meV_per_atom": 112, "magnetic_order": "none"}, "notes_on_the_results": {"notes": ["By Löwdin's projections, Sb's valence shell holds 1.56 s and 3.29 p electrons, of which the p orbital along the axis of Vzz holds 1.18 electrons, and the two across it 1.06 each on average. These counts move charge from anions to cations, so they compare only between sites with like neighbours, and to about 0.03 electron. In our tests an imbalance of under 0.2 electron followed the gradient poorly. In a few test crystals an s electron was worth about −19 mm/s of shift, and a p electron +1."]}, "run_times": {"this_property": ["r²SCAN single point with electric field gradients (12 atoms, 768 k-points): 27 s on 16 vCPUs (Intel Xeon).", "r²SCAN single point with electric field gradients (12 atoms, 320 k-points): 66 s on 4 vCPUs (Intel Xeon).", "r²SCAN single point (12 atoms, 320 k-points): 68 s on 4 vCPUs (Intel Xeon).", "Together these used 16 vCPU-minutes."]}}